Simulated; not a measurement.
{"subject": "Diffusion of Y along the coincidence interface of Cu(111) with Si-terminated 3C-SiC(111)", "series": ["Solutes and the host's own atoms diffusing along the coincidence interface of Cu(111) with Si-terminated 3C-SiC(111), in which the moving element changes", "Diffusion of Y along interfaces of Cu (fcc), in which the liner or cap changes"], "method": "Plane-wave PAW r²SCAN, at a cutoff of 450 eV, with no spin–orbit coupling, zero-point energy, tunnelling or entropy. The periodic cell has 163 sites and one defect, 9.1 Å from its images. Its size is fixed, as are the atoms at its second interface, 14.4 Å away through the Cu and 10.3 Å on the other side. The perfect crystal's cell has 108 sites, and meshes that are about as dense. A learned potential proposed the defect's forms and the hops between them, some of several atoms at once, from 4.5 Å into the Cu, where heights are negative, to 1.0 Å beyond the interface. The guest wasn't tried on the sites of the SiC or inside that, where it may lie lower. An optimiser of ours then relaxed on r²SCAN's forces the forms that might be lowest, and the forms and saddles of the lowest routes, aiming at 0.03 eV/Å, on 6 k-points and with a Gaussian smearing of 0.25 eV. Those runs had no spin. It passed by those of the host's hops that the potential, corrected by the case's DFT results, put about 0.3 eV or more under their route's top. For some lesser hop it found only a path that stays under the route's top, and no saddle. Hops in which atoms pass from site to site in a ring round the cell were left out. Each relaxed hop was traced from end to end, in steps that move no atom by more than about 1 Å, so a short one may have no points but its ends and its top. No frequencies were calculated. Each energy is a single point on 34 k-points, with a search for lower electronic states, extrapolated from a smearing of 0.15 eV. There the program solves a few k-points and interpolates to the rest, and the search's trials take a coarser mesh. The other methods are such single points on r²SCAN's deciding structures, on 34 k-points, scaled to their own volume of Cu: PBEsol (390 eV, lengths × 0.9964) and RPBE (390 eV, lengths × 1.0269). Lengths, charges and moments are r²SCAN's. A route is a chain of hops that carries Y on without end, at least partly along the named direction, and its migration barrier is its highest point over that defect's lowest form. A guest and its vacancy or extra atom travel together, within about half the cell's width, so routes on which they part are left out. Each activation energy counts from the lowest state in its own cell, so where the interface binds the mover it can have a higher one than the crystal and still carry more. An activation energy adds the cost of forming that defect from the lowest state of Y in the same cell, with the host's atoms taken from or given to the perfect crystal.", "known_errors": "In random cases without a gap, a second search, twice as hard and on another potential, changed the easiest direction's value by 0.03 eV on average (2% of the mean value), and by over 0.1 eV in 4 of 32, and the other direction's by 0.02 eV on average (1% of the mean value), and by over 0.1 eV in 3 of 32. In tests, mostly of metals' grain boundaries, a new search in a cell of about twice the area changed the easiest direction's value by 0.15 eV on average (8% of the mean value), and by over 0.1 eV in 7 of 12, and the other direction's by 0.13 eV on average (6% of the mean value), and by over 0.1 eV in 3 of 11. One ordered boundary or interface at 0 K isn't a real one, which is more disordered and has many routes.", "lab_check": "This sort missed its lab check, of activation energies along wires' interfaces. Differences between liners or caps were off by 0.39 eV, or 128% of their measured size. Real liners and caps are often amorphous, and ours are crystals.", "clean_interface": {"method": "r²SCAN", "surface_cells_of_wire_and_partner": [13, 9], "angle_between_their_shortest_lattice_vectors_deg": 13.9, "wire_strain_percent": 0, "partner_principal_strains_percent": [-1.4, -1.4], "wire_thickness_A": 14.4, "partner_thickness_A": 10.3, "wire_atoms_in_a_full_layer": 13, "wire_atoms_added_at_the_interface": 0, "wires_outer_layers": [{"atoms": 13, "spacing_from_the_partners_first_layer_A": 2.2}], "pairs_across_the_interface": {"Cu-C": {"shortest_A": 2.81}, "Cu-Si": {"shortest_A": 2.33, "within_2.92_A": {"pairs_per_nm2": 26.4, "mean_A": 2.55}}}, "work_of_separation_J_m2": 3.3, "work_of_parting_one_layer_within_the_wire_J_m2": 2.95, "found_by": "learned potentials' searches over translations and the number of the wire's atoms, with the lowest forms relaxed in r²SCAN. The orientation and termination were chosen, and the interface was kept sharp."}, "doubts": ["Some of these results are doubtful; see the notes after them."], "in_the_perfect_crystal": [{"defect": "Y on a site", "searched": {"PET-MAD": {"starts": 5, "forms": 1}, "r²SCAN": {"forms": 1}}, "forms": [{"form": "A", "Y": {"neighbours_A": {"Cu": [2.68, 2.68, 2.68, 2.68, 2.68, 2.68, 2.68, 2.68, 2.68, 2.68, 2.68, 2.68]}, "next_atom_beyond_those_A": 3.55, "Voronoi_volume_A3": 13.6, "from_the_nearest_Cu_site_A": 0.0, "Bader_charge_e": 1.51}, "over_the_lowest_form_eV": {"r²SCAN": 0.0}}], "lowest_form_over_the_lowest_state_of_Y_here_eV": {"r²SCAN": 0.0, "PBEsol": 0.0, "RPBE": 0.0}}, {"defect": "Y in place of Cu, with one Cu vacancy", "searched": {"PET-MAD": {"starts": 20, "forms": 6, "paths": 21}, "r²SCAN": {"forms": 2, "paths": 1, "further_tops_looked_at": 1}}, "forms": [{"form": "A", "Y": {"neighbours_A": {"Cu": [2.57, 2.57, 2.57, 2.57, 2.76, 2.76, 3.01, 3.01, 3.01, 3.01, 3.01, 3.01, 3.26]}, "next_atom_beyond_those_A": 3.63, "Voronoi_volume_A3": 16.2, "from_the_nearest_Cu_site_A": 0.83, "Bader_charge_e": 1.62}, "emptiest_Cu_site_before_it_was_emptied": {"neighbours_A": {"Cu": [2.53, 2.53, 2.53, 2.53, 2.53, 2.53, 2.53, 2.53, 2.53, 2.53, 2.53, 2.53]}, "next_atom_beyond_those_A": 3.58, "Voronoi_volume_A3": 11.4}, "nearest_atom_to_that_site_now_A": 1.7, "Y_to_that_A": 1.7, "over_the_lowest_form_eV": {"r²SCAN": 0.0}}, {"form": "B", "Y": {"neighbours_A": {"Cu": [2.67, 2.68, 2.68, 2.68, 2.68, 2.68, 2.68, 2.69, 2.69, 2.69, 2.7, 2.7]}, "next_atom_beyond_those_A": 3.53, "Voronoi_volume_A3": 13.7, "from_the_nearest_Cu_site_A": 0.03, "Bader_charge_e": 1.52}, "emptiest_Cu_site_before_it_was_emptied": {"neighbours_A": {"Cu": [2.53, 2.53, 2.53, 2.53, 2.53, 2.53, 2.53, 2.53, 2.53, 2.53, 2.53, 2.53]}, "next_atom_beyond_those_A": 3.58, "Voronoi_volume_A3": 11.4}, "nearest_atom_to_that_site_now_A": 2.37, "Y_to_that_A": 4.35, "over_the_lowest_form_eV": {"r²SCAN": 0.67}}], "lowest_form_over_the_lowest_state_of_Y_here_eV": {"r²SCAN": 0.43, "PBEsol": 0.55, "RPBE": 0.42}, "main_hops": [{"hop": 1, "between_forms": ["A", "B"], "atoms_that_move_A": [["Cu", 2.33], ["Y", 0.81]], "Y_at_the_top": {"neighbours_A": {"Cu": [2.62, 2.63, 2.63, 2.65, 2.7, 2.7, 2.78, 2.78, 2.79, 2.79, 2.86, 2.86]}, "next_atom_beyond_those_A": 3.29, "Voronoi_volume_A3": 14.4, "Bader_charge_e": 1.56}, "top_over_its_two_ends_eV": {"r²SCAN": [0.88, 0.21]}, "top_over_the_lowest_form_eV": {"r²SCAN": 0.88}}], "lowest_route_in_any_direction": {"hops_in_a_repeat": 7, "repeat_A": 2.53, "highest_hop": 1, "migration_barrier_eV": {"r²SCAN": 0.88, "PBEsol": 0.88, "RPBE": 0.72}}}, {"defect": "Y as an interstitial, or on a site beside an interstitial Cu atom", "not_calculated": "The learned potential put this defect's forms, and any routes that it found, over 1 eV above another's."}], "at_the_interface": [{"defect": "Y on a site", "searched": {"PET-MAD": {"starts": 26, "forms": 10}, "r²SCAN": {"forms": 3}}, "forms": [{"form": "A", "Y": {"height_A": -1.05, "neighbours_A": {"Cu": [2.62, 2.63, 2.68, 2.69, 2.7, 2.72, 2.72, 2.75, 2.77], "C": [2.7], "Si": [2.81, 2.84, 2.95]}, "next_atom_beyond_those_A": 3.54, "Voronoi_volume_A3": 14.2, "from_the_nearest_Cu_site_A": 0.26, "Bader_charge_e": 1.53}, "over_the_lowest_form_eV": {"r²SCAN": 0.0}}], "lowest_form_over_the_lowest_state_of_Y_here_eV": {"r²SCAN": 0.0, "PBEsol": 0.0, "RPBE": 0.0}}, {"defect": "Y in place of Cu, with one Cu vacancy", "searched": {"PET-MAD": {"starts": 240, "forms": 174, "paths": 373}, "r²SCAN": {"forms": 29, "paths": 11, "further_tops_looked_at": 18}}, "forms": [{"form": "A", "Y": {"height_A": -1.06, "neighbours_A": {"Cu": [2.57, 2.58, 2.65, 2.72, 2.81, 2.89, 2.94, 2.98, 3.22], "C": [2.69], "Si": [2.83, 2.86, 2.9]}, "next_atom_beyond_those_A": 3.71, "Voronoi_volume_A3": 16.4, "from_the_nearest_Cu_site_A": 0.44, "Bader_charge_e": 1.59}, "emptiest_Cu_site_before_it_was_emptied": {"height_A": -1.07, "neighbours_A": {"Cu": [2.47, 2.51, 2.51, 2.54, 2.55, 2.56, 2.57, 2.57, 2.58], "Si": [2.6, 2.74]}, "next_atom_beyond_those_A": 3.11, "Voronoi_volume_A3": 12.4}, "nearest_atom_to_that_site_now_A": 2.15, "Y_to_that_A": 2.15, "over_the_lowest_form_eV": {"r²SCAN": 0.0}}, {"form": "B", "Y": {"height_A": -1.1, "neighbours_A": {"Cu": [2.62, 2.63, 2.68, 2.77, 2.77, 2.89, 2.89, 3.09, 3.2], "C": [2.77], "Si": [2.83, 2.84, 3.04]}, "next_atom_beyond_those_A": 3.53, "Voronoi_volume_A3": 16.7, "from_the_nearest_Cu_site_A": 0.63, "Bader_charge_e": 1.61}, "emptiest_Cu_site_before_it_was_emptied": {"height_A": -1.14, "neighbours_A": {"Si": [2.38], "Cu": [2.47, 2.5, 2.52, 2.52, 2.53, 2.54, 2.54, 2.57, 2.58]}, "next_atom_beyond_those_A": 3.06, "Voronoi_volume_A3": 12.3}, "nearest_atom_to_that_site_now_A": 1.92, "Y_to_that_A": 1.92, "over_the_lowest_form_eV": {"r²SCAN": 0.09}}, {"form": "C", "Y": {"height_A": -0.97, "neighbours_A": {"Cu": [2.56, 2.57, 2.68, 2.79, 2.82, 2.92, 2.94, 2.96], "Si": [2.73, 2.87, 2.89], "C": [3.13, 3.14]}, "next_atom_beyond_those_A": 3.29, "Voronoi_volume_A3": 16.6, "from_the_nearest_Cu_site_A": 0.48, "Bader_charge_e": 1.6}, "emptiest_Cu_site_before_it_was_emptied": {"height_A": -1.0, "neighbours_A": {"Cu": [2.47, 2.52, 2.52, 2.54, 2.56, 2.58, 2.6, 2.62, 2.62], "Si": [2.57, 2.69, 3.07], "C": [2.81]}, "next_atom_beyond_those_A": 3.63, "Voronoi_volume_A3": 12.4}, "nearest_atom_to_that_site_now_A": 2.09, "Y_to_that_A": 2.09, "over_the_lowest_form_eV": {"r²SCAN": 0.51}}, {"form": "D", "Y": {"height_A": -1.07, "neighbours_A": {"Cu": [2.53, 2.59, 2.61, 2.77, 2.9, 2.91, 3.1], "Si": [2.77, 2.82], "C": [2.78]}, "next_atom_beyond_those_A": 3.21, "Voronoi_volume_A3": 17.0, "from_the_nearest_Cu_site_A": 1.34, "Bader_charge_e": 1.6}, "emptiest_Cu_site_before_it_was_emptied": {"height_A": -1.16, "neighbours_A": {"Si": [2.39], "Cu": [2.47, 2.49, 2.52, 2.52, 2.53, 2.54, 2.54, 2.55, 2.57]}, "next_atom_beyond_those_A": 3.22, "Voronoi_volume_A3": 12.3}, "nearest_atom_to_that_site_now_A": 1.38, "Y_to_that_A": 1.38, "host_atoms_well_off_their_sites": 1, "over_the_lowest_form_eV": {"r²SCAN": 0.56}}], "main_hops": [{"hop": 1, "between_forms": ["D", "C"], "atoms_that_move_A": [["Cu", 2.36], ["Y", 1.31]], "Y_at_the_top": {"height_A": -1.02, "neighbours_A": {"Cu": [2.62, 2.67, 2.76, 2.76, 2.84, 2.84, 2.88, 3.05, 3.08, 3.16], "Si": [2.71, 3.0, 3.0], "C": [3.17, 3.18]}, "next_atom_beyond_those_A": 3.61, "Voronoi_volume_A3": 16.1, "Bader_charge_e": 1.6}, "top_over_its_two_ends_eV": {"r²SCAN": [0.85, 0.9]}, "top_over_the_lowest_form_eV": {"r²SCAN": 1.41}}], "lowest_route_along_[-101]": {"hops_in_a_repeat": 21, "repeat_A": {"[-101]": 2.53, "[1-21]": 8.76}, "highest_hop": 1, "migration_barrier_eV": {"r²SCAN": 1.41, "PBEsol": 1.47, "RPBE": 1.17}}, "lowest_route_along_[1-21]": {"hops_in_a_repeat": 21, "repeat_A": {"[-101]": 2.53, "[1-21]": 8.76}, "highest_hop": 1, "migration_barrier_eV": {"r²SCAN": 1.41, "PBEsol": 1.47, "RPBE": 1.17}}}, {"defect": "Y as an interstitial, or on a site beside an interstitial Cu atom", "not_calculated": "The learned potential put this defect's forms, and any routes that it found, over 1 eV above another's."}], "result": {"in the perfect crystal": {"carried_in_r²SCAN_by": "Y in place of Cu, with one Cu vacancy", "activation_energy_eV": {"r²SCAN": 1.3, "PBEsol": 1.43, "RPBE": 1.14}}, "along [-101]": {"carried_in_r²SCAN_by": "Y in place of Cu, with one Cu vacancy", "activation_energy_eV": {"r²SCAN": 1.65, "PBEsol": 1.84, "RPBE": 1.46}}, "along [1-21]": {"carried_in_r²SCAN_by": "Y in place of Cu, with one Cu vacancy", "activation_energy_eV": {"r²SCAN": 1.65, "PBEsol": 1.84, "RPBE": 1.46}}, "segregation_energy_eV_negative_if_bound": {"r²SCAN": -0.89, "PBEsol": -0.83, "RPBE": -0.92}, "easiest_top_over_the_lowest_state_in_the_perfect_crystal_eV": {"r²SCAN": 0.76, "PBEsol": 1.02, "RPBE": 0.54}, "easiest_direction_less_the_perfect_crystal_eV": {"r²SCAN": 0.35, "PBEsol": 0.42, "RPBE": 0.33}, "agreement": "The methods agree on the sign. In r²SCAN, PBEsol and RPBE the activation energy is higher along the interface. They span 0.09 eV, or 21% of the largest.", "with_the_segregation_energy_counted": {"about": "That difference plus the segregation energy is the change in the activation energy of the flux of Y, while it's dilute and in equilibrium with the perfect crystal. A strongly bound one soon fills its sites, and then gains less.", "easiest_direction_less_the_perfect_crystal_eV": {"r²SCAN": -0.54, "PBEsol": -0.41, "RPBE": -0.59}, "agreement": "The methods agree on the sign. In r²SCAN, PBEsol and RPBE that flux has a lower activation energy along the interface. They span 0.18 eV, or 31% of the largest."}, "log10_rates": {"about": "The common logarithm of (kT/h) exp(−E/kT), per second, with that activation energy as E. The prefactor is assumed, and entropies and correlation are left out, so it may be off by a few powers of ten.", "at_100_C": {"easiest direction": {"r²SCAN": -9.4, "PBEsol": -12.0, "RPBE": -6.8, "spread": 5.2}, "perfect crystal": {"r²SCAN": -4.7, "PBEsol": -6.4, "RPBE": -2.5, "spread": 3.9}}, "at_400_C": {"easiest direction": {"r²SCAN": 0.8, "PBEsol": -0.6, "RPBE": 2.2, "spread": 2.8}, "perfect crystal": {"r²SCAN": 3.4, "PBEsol": 2.4, "RPBE": 4.6, "spread": 2.2}}}}, "structures": {"of": "Y in place of Cu, with one Cu vacancy, at the interface, relaxed in r²SCAN", "cell_A": [[8.8487, 2.1895, 0.0], [-6.3205, 6.5684, 0.0], [0.0, 0.0, 24.6907]], "interface_at_z_A": 12.35, "symbols": "Si Si Si Si Si Si Si Si Si C C C C C C C C C Cu Cu Cu Cu Cu Cu Cu Cu Cu Cu Cu Cu Cu Si Si Si Si Si Si Si Si Si C C C C C C C C C Si Si Si Si Si Si Si Si Si C C C C C C C C C Si Si Si Si Si Si Si Si Si C C C C C C C C C Cu Cu Cu Cu Cu Cu Cu Cu Cu Cu Cu Cu Cu Cu Cu Cu Cu Cu Cu Cu Cu Cu Cu Cu Cu Cu Cu Cu Cu Cu Cu Cu Cu Cu Cu Cu Cu Cu Cu Cu Cu Cu Cu Cu Cu Cu Cu Cu Cu Cu Cu Cu Cu Cu Cu Cu Cu Cu Cu Cu Cu Cu Cu Cu Cu Cu Cu Cu Cu Cu Cu Cu Cu Cu Cu Cu Y", "lowest_form_A": [[-2.1, 2.19, 21.06], [-6.31, 6.56, 21.04], [0.85, 2.91, 21.06], [-4.21, 4.38, 21.06], [-3.35, 7.3, 21.06], [3.8, 3.65, 21.06], [-1.25, 5.11, 21.08], [5.92, 1.46, 21.06], [1.69, 5.83, 21.06], [-0.83, 3.4, 21.69], [1.28, 1.2, 21.67], [2.11, 4.13, 21.62], [-2.94, 5.59, 21.69], [4.23, 1.94, 21.62], [5.06, 4.87, 21.62], [0.01, 6.33, 21.69], [7.19, 2.69, 21.67], [2.94, 7.06, 21.67], [5.03, 4.46, 23.58], [3.69, 6.58, 23.55], [-6.31, 6.56, 23.5], [-1.25, 2.24, 23.5], [-2.57, 4.43, 23.49], [-3.74, 6.54, 23.5], [1.32, 2.08, 23.55], [-0.01, 4.31, 23.49], [-1.18, 6.58, 23.49], [3.9, 2.17, 23.58], [2.48, 4.3, 23.58], [1.23, 6.54, 23.5], [6.4, 2.28, 23.55], [2.87, 0.64, 13.48], [-1.26, 5.06, 13.43], [-0.35, 8.02, 13.48], [0.86, 2.9, 13.45], [1.68, 5.82, 13.44], [-6.33, 6.55, 13.47], [3.78, 3.72, 13.48], [-4.19, 4.36, 13.47], [6.74, 4.34, 13.48], [4.19, 1.93, 13.98], [-0.01, 6.3, 14.1], [7.18, 2.66, 14.17], [2.09, 4.14, 14.14], [2.95, 7.03, 14.11], [1.24, 1.2, 14.14], [5.07, 4.86, 14.15], [-2.94, 5.55, 14.14], [-0.83, 3.37, 14.12], [-2.94, 5.57, 16.02], [-0.84, 3.38, 16.02], [0.0, 6.3, 16.0], [1.26, 1.2, 16.02], [2.11, 4.13, 16.02], [2.96, 7.04, 16.01], [4.21, 1.93, 15.96], [5.07, 4.86, 16.04], [7.17, 2.66, 16.04], [-1.68, 6.81, 16.62], [0.42, 4.61, 16.64], [1.27, 7.52, 16.63], [2.53, 2.42, 16.62], [3.38, 5.34, 16.65], [-4.63, 6.07, 16.64], [5.47, 3.14, 16.62], [-2.52, 3.88, 16.66], [-0.42, 1.69, 16.66], [-2.52, 3.88, 18.55], [-0.42, 1.69, 18.54], [0.42, 4.61, 18.54], [-4.63, 6.07, 18.53], [2.54, 2.42, 18.52], [3.38, 5.34, 18.54], [-1.68, 6.81, 18.53], [5.48, 3.15, 18.53], [1.27, 7.53, 18.52], [-1.26, 5.11, 19.17], [0.85, 2.9, 19.16], [1.69, 5.83, 19.16], [-3.36, 7.28, 19.15], [3.8, 3.64, 19.15], [-4.21, 4.38, 19.16], [-0.41, 8.02, 19.15], [-2.1, 2.18, 19.16], [-6.32, 6.56, 19.15], [6.33, 3.68, 0.9], [5.05, 5.88, 0.9], [-5.04, 5.87, 0.9], [-0.0, 1.47, 0.9], [-1.27, 3.67, 0.87], [-2.5, 5.87, 0.87], [2.56, 1.48, 0.9], [1.26, 3.64, 0.89], [0.02, 5.83, 0.87], [5.11, 1.47, 0.9], [3.81, 3.66, 0.91], [2.53, 5.84, 0.91], [1.29, 8.03, 0.9], [7.61, 2.95, 2.96], [-2.51, 2.95, 2.94], [-3.77, 5.15, 2.94], [1.29, 0.77, 2.95], [0.01, 2.96, 2.94], [-1.25, 5.14, 2.93], [-2.49, 7.33, 2.94], [2.55, 2.95, 2.96], [1.28, 5.14, 2.96], [0.04, 7.32, 2.95], [5.09, 2.95, 2.95], [3.82, 5.14, 2.96], [2.55, 7.33, 2.97], [-2.5, 4.41, 4.99], [-3.76, 6.62, 4.99], [1.28, 2.25, 4.99], [0.02, 4.44, 5.02], [-1.22, 6.61, 5.01], [3.83, 2.24, 4.99], [2.56, 4.43, 5.01], [1.3, 6.61, 5.04], [6.37, 2.23, 5.01], [5.09, 4.42, 5.0], [3.82, 6.62, 5.02], [-6.28, 6.62, 5.02], [-1.22, 2.25, 4.99], [-1.23, 3.72, 7.08], [-2.49, 5.85, 7.01], [2.56, 1.54, 7.0], [1.29, 3.73, 7.06], [0.04, 5.92, 7.13], [5.11, 1.53, 7.04], [3.83, 3.71, 7.05], [2.57, 5.89, 7.09], [1.31, 8.1, 7.09], [6.39, 3.74, 7.03], [5.08, 5.88, 7.08], [-5.01, 5.9, 7.06], [0.04, 1.54, 7.06], [0.03, 3.04, 9.12], [-1.22, 5.23, 9.2], [-2.51, 7.3, 8.93], [2.58, 3.0, 9.1], [1.32, 5.19, 9.18], [0.03, 7.42, 9.21], [5.17, 3.04, 9.04], [3.85, 5.13, 9.17], [2.59, 7.36, 9.12], [7.66, 3.03, 9.12], [-2.48, 3.03, 9.16], [-3.75, 5.17, 9.13], [1.33, 0.84, 9.1], [1.22, 2.34, 11.16], [0.02, 4.56, 11.28], [2.57, 4.45, 11.34], [1.35, 6.66, 11.22], [6.67, 2.36, 11.37], [5.16, 4.52, 11.38], [3.87, 6.58, 11.2], [-6.2, 6.66, 11.12], [-1.23, 2.37, 11.21], [-2.42, 4.59, 11.28], [-3.86, 6.53, 11.19], [4.13, 1.91, 11.29]], "top_of_the_easiest_route_A": [[-2.1, 2.19, 21.06], [-6.31, 6.56, 21.04], [0.85, 2.91, 21.06], [-4.21, 4.38, 21.06], [-3.35, 7.3, 21.06], [3.8, 3.65, 21.06], [-1.25, 5.11, 21.08], [5.92, 1.46, 21.06], [1.69, 5.83, 21.06], [-0.83, 3.4, 21.69], [1.28, 1.2, 21.67], [2.11, 4.13, 21.62], [-2.94, 5.59, 21.69], [4.23, 1.94, 21.62], [5.06, 4.87, 21.62], [0.01, 6.33, 21.69], [7.19, 2.69, 21.67], [2.94, 7.06, 21.67], [5.03, 4.46, 23.58], [3.69, 6.58, 23.55], [-6.31, 6.56, 23.5], [-1.25, 2.24, 23.5], [-2.57, 4.43, 23.49], [-3.74, 6.54, 23.5], [1.32, 2.08, 23.55], [-0.01, 4.31, 23.49], [-1.18, 6.58, 23.49], [3.9, 2.17, 23.58], [2.48, 4.3, 23.58], [1.23, 6.54, 23.5], [6.4, 2.28, 23.55], [2.96, 0.68, 13.49], [-1.28, 5.11, 13.49], [-0.44, 8.01, 13.44], [0.87, 2.76, 13.66], [1.71, 5.83, 13.46], [-6.32, 6.5, 13.48], [3.8, 3.59, 13.43], [-4.19, 4.36, 13.46], [6.76, 4.34, 13.42], [4.21, 1.91, 14.14], [0.01, 6.31, 14.12], [7.17, 2.64, 14.11], [2.1, 4.09, 14.09], [2.97, 7.0, 14.14], [1.29, 1.08, 14.22], [5.07, 4.82, 14.09], [-2.94, 5.55, 14.16], [-0.82, 3.38, 14.1], [-2.94, 5.56, 16.04], [-0.83, 3.39, 16.02], [0.01, 6.31, 16.01], [1.28, 1.16, 16.08], [2.11, 4.11, 16.01], [2.96, 7.02, 16.02], [4.22, 1.92, 16.02], [5.07, 4.83, 16.0], [7.17, 2.65, 16.0], [-1.67, 6.79, 16.65], [0.43, 4.6, 16.64], [1.28, 7.52, 16.64], [2.53, 2.4, 16.65], [3.38, 5.32, 16.63], [-4.62, 6.03, 16.68], [5.49, 3.14, 16.63], [-2.52, 3.86, 16.64], [-0.42, 1.68, 16.64], [-2.52, 3.87, 18.54], [-0.42, 1.69, 18.53], [0.43, 4.61, 18.54], [-4.62, 6.06, 18.55], [2.54, 2.42, 18.54], [3.38, 5.33, 18.53], [-1.67, 6.8, 18.54], [5.49, 3.15, 18.53], [1.27, 7.53, 18.53], [-1.25, 5.09, 19.17], [0.85, 2.9, 19.16], [1.69, 5.83, 19.15], [-3.36, 7.28, 19.16], [3.8, 3.63, 19.15], [-4.21, 4.36, 19.16], [-0.4, 8.02, 19.16], [-2.09, 2.17, 19.16], [-6.31, 6.55, 19.15], [6.32, 3.7, 0.9], [5.05, 5.9, 0.89], [-5.04, 5.89, 0.89], [-0.01, 1.49, 0.88], [-1.28, 3.69, 0.86], [-2.5, 5.9, 0.86], [2.56, 1.5, 0.9], [1.25, 3.65, 0.89], [0.02, 5.85, 0.86], [5.1, 1.49, 0.89], [3.8, 3.68, 0.91], [2.53, 5.85, 0.89], [1.29, 8.05, 0.89], [7.6, 2.99, 2.94], [-2.52, 3.0, 2.94], [-3.78, 5.19, 2.93], [1.27, 0.8, 2.93], [-0.0, 2.99, 2.93], [-1.26, 5.18, 2.92], [-2.51, 7.38, 2.94], [2.54, 2.99, 2.95], [1.27, 5.17, 2.93], [0.02, 7.36, 2.93], [5.07, 2.99, 2.95], [3.81, 5.19, 2.95], [2.55, 7.36, 2.94], [-2.53, 4.49, 4.99], [-3.78, 6.68, 4.98], [1.27, 2.29, 4.97], [-0.01, 4.49, 4.97], [-1.25, 6.68, 4.97], [3.81, 2.3, 5.0], [2.54, 4.48, 4.98], [1.28, 6.66, 4.98], [6.35, 2.3, 4.99], [5.07, 4.49, 5.0], [3.82, 6.68, 4.99], [-6.3, 6.66, 4.98], [-1.25, 2.3, 4.99], [-1.28, 3.81, 7.03], [-2.5, 6.0, 7.02], [2.54, 1.58, 7.03], [1.25, 3.78, 6.98], [-0.0, 6.0, 7.02], [5.11, 1.63, 7.03], [3.79, 3.8, 7.05], [2.57, 5.97, 7.0], [1.3, 8.14, 7.04], [6.34, 3.81, 7.04], [5.05, 5.97, 7.09], [-5.01, 5.98, 7.05], [0.03, 1.54, 7.01], [-0.07, 2.98, 8.97], [-1.2, 5.3, 9.12], [-2.4, 7.55, 9.02], [2.43, 3.06, 9.02], [1.28, 5.28, 8.96], [0.1, 7.49, 9.2], [5.01, 3.18, 9.1], [3.74, 5.29, 9.24], [2.61, 7.44, 9.07], [7.55, 3.06, 9.04], [-2.55, 3.13, 9.15], [-3.68, 5.33, 9.1], [1.3, 0.85, 9.22], [1.04, 1.4, 11.67], [-0.78, 6.61, 11.33], [3.42, 3.02, 11.16], [2.16, 6.12, 11.14], [5.78, 2.39, 11.22], [4.9, 4.96, 11.43], [4.13, 7.44, 11.26], [-6.96, 6.35, 11.15], [-1.52, 2.13, 11.12], [-2.3, 4.64, 11.25], [-3.15, 7.09, 11.16], [0.52, 4.09, 11.32]]}, "notes_on_the_results": {"doubts": ["For Y in place of Cu, with one Cu vacancy, at the interface: in this narrow cell it can travel through its periodic image, by a closed row of displaced atoms or by leaving a part of itself behind, which is no lone defect's route. Such forms, and the hops whose proposed paths do so, were set aside. "]}, "run_times": ["search for forms and paths on the learned potential PET-MAD, 24 runs (107 to 163 atoms): 2 to 2,842 s each on 8 vCPUs (AMD EPYC, Intel Xeon).", "search for forms and paths on the learned potential PET-MAD, 3 runs (162 to 164 atoms): 612 to 4,258 s each on 16 vCPUs (AMD EPYC, Intel Xeon).", "force constants on the learned potential PET-MAD, from which DFT's optimiser starts, 15 runs (162 to 163 atoms): 51 to 258 s each on 8 vCPUs (AMD EPYC, Intel Xeon).", "r²SCAN relaxations of forms, paths and saddles in the DFT code, 22 runs (162 to 163 atoms): 11 to 154 s each on one H100.", "r²SCAN single point, with a search for lower electronic states, in the DFT code, 10 runs (107 to 163 atoms): 34 to 47 s each on one H100.", "PBEsol stresses of the perfect crystal, for its lattice, in the DFT code (1 atoms): 4 s on 16 vCPUs (AMD EPYC).", "PBEsol single point, with a search for lower electronic states, in the DFT code, 3 runs (162 to 163 atoms): 25 to 31 s each on one H100.", "RPBE stresses of the perfect crystal, for its lattice, in the DFT code (1 atoms): 5 s on 16 vCPUs (AMD EPYC).", "RPBE single point, with a search for lower electronic states, in the DFT code, 3 runs (162 to 163 atoms): 27 to 28 s each on one H100.", "r²SCAN single point, with a search for lower electronic states, in the DFT code (163 atoms): 45 s on one H200.", "PBEsol single point, with a search for lower electronic states, in the DFT code (163 atoms): 28 s on one H200.", "RPBE single point, with a search for lower electronic states, in the DFT code (163 atoms): 33 s on one H200.", "r²SCAN relaxations of forms, paths and saddles in the DFT code, 4 runs (107 to 108 atoms): 170 to 461 s each on 8 vCPUs (AMD EPYC 9755).", "PBEsol single point, with a search for lower electronic states, in the DFT code, 4 runs (107 to 108 atoms): 364 to 663 s each on 8 vCPUs (AMD EPYC, AMD EPYC 9755).", "RPBE single point, with a search for lower electronic states, in the DFT code, 4 runs (107 to 108 atoms): 389 to 640 s each on 8 vCPUs (AMD EPYC, AMD EPYC 9755).", "r²SCAN single point, with a search for lower electronic states, in the DFT code (108 atoms): 371 s on 16 vCPUs (AMD EPYC)."]}